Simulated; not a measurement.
{"formula": "Ba2MnO4", "space_group": "Pnma", "property": "magnetic ordering temperature, exchange couplings and magnons", "method": {"name": "r²SCAN+U (U = 1.7 eV on Mn) fit to collinear orders' energies, with a classical Monte Carlo", "program": "The DFT code and UppASD 6.0.2", "known_error": "On oxides and fluorides with a U it was mostly too low, and came within a quarter of the measured ordering temperature for 7 of 9 in our first test but only 1 of 11 in a second, where it gave 0.1 to 2 times the measured one, and it was far too high for a ferromagnetic iodide."}, "notes": ["The couplings are from the energies of collinear orders, with the relaxed crystal held. 21 runs were made, in cells of up to 56 atoms. The k-meshes have 12 to 24 points.", "The magnons are from linear spin-wave theory without anisotropy.", "The Curie–Weiss temperature is much rougher than an ordering temperature, and can have the wrong sign where couplings compete.", "A coupling's neighbours are the number of such pairs that an atom of its first site has, on average.", "With the same couplings, quantum spins S would have mean-field and Curie–Weiss temperatures (S + 1)/S times as large as these classical ones.", "With a U the couplings and magnons may still be too strong. Classical spins order too low, which can hide that in the temperature.", "The remaining notes are on the crystal's structure and ground state.", "In our tests on oxides, the gap in r²SCAN with a U missed measured ones by 0.5 eV on average, and was about as often too wide as too narrow.", "r²SCAN+U can choose the wrong magnetic order, or give one to a crystal that really has none."], "caution": "Some of these results are doubtful; see the notes after them.", "structure": {"cell": {"a": 7.669, "b": 5.786, "c": 10.491}, "sites": [["Ba", "4c", 0.0004, 0.25, 0.1977], ["Ba", "4c", 0.3585, 0.25, 0.9172], ["Mn", "4c", 0.288, 0.25, 0.5754], ["O", "4c", 0.0169, 0.25, 0.8919], ["O", "4c", 0.1755, 0.25, 0.4212], ["O", "8d", 0.2011, 0, 0.6418]], "relaxed_in": "r²SCAN+U (U = 1.7 eV on Mn)", "starting_structure": "a guess, made by putting other elements into another crystal's structure, and relaxing or resizing it with learned potentials"}, "values": {"neel_temperature_K": 6.9, "mean_field_temperature_K": 20, "curie_weiss_temperature_K": -19, "model_keeps_the_order": true, "magnon_bandwidth_meV": 4.4, "fastest_magnon_speed_km_per_s": 1.9, "slowest_magnon_speed_km_per_s": 0.28, "mean_spins_with_what_they_induce_μB": {"Mn": 3.0}, "chief_couplings": [{"pair": "Mn–Mn", "distance_Å": 4.63, "neighbours": 2, "spins": "opposed", "J_meV": -0.25}, {"pair": "Mn–Mn", "distance_Å": 5.3, "neighbours": 2, "spins": "parallel", "J_meV": -0.19}, {"pair": "Mn–Mn", "distance_Å": 5.51, "neighbours": 2, "spins": "opposed", "J_meV": -2.29}, {"pair": "Mn–Mn", "distance_Å": 5.79, "neighbours": 2, "spins": "parallel", "J_meV": 0.07}, {"pair": "Mn–Mn", "distance_Å": 6.02, "neighbours": 4, "spins": "opposed", "J_meV": 0.01}, {"pair": "Mn–Mn", "distance_Å": 7.67, "neighbours": 2, "spins": "parallel", "J_meV": -0.09}, {"pair": "Mn–Mn", "distance_Å": 7.83, "neighbours": 2, "spins": "parallel", "J_meV": -0.06}, {"pair": "Mn–Mn", "distance_Å": 7.85, "neighbours": 4, "spins": "parallel", "J_meV": 0.16}, {"pair": "Mn–Mn", "distance_Å": 9.28, "neighbours": 4, "spins": "opposed", "J_meV": 0.0}]}, "ground_state": {"method": "r²SCAN+U", "program": "dft", "energy_above_hull_meV_per_atom": 89, "magnetic_order": "antiferromagnetic"}, "notes_on_the_results": {"notes": ["They are fitted to E = −Σ J e·e over pairs of unit vectors, so a positive J favours parallel spins. There are 9 couplings, out to 9.3 Å, which take in those of longer bonds. The fit misses the energies by 0.01 meV per spin, where those energies span 5.2 meV per spin.", "All of one atom's couplings add up to: Mn +5.12 meV. In such a sum each counts as positive where it favours this order. In the model, parallel spins lie 5.0 meV per spin above this order, with the structure held.", "In the model this order is stable against every small turn, so no spiral, canting or other order lies lower.", "In one direction its order has next to no stiffness, since its layers or chains are hardly coupled or since couplings cancel, and a lone layer or chain of such spins never quite orders. So the Monte Carlo's figure is only an estimate: the temperature at which the order spreads across the finite sample that was simulated, or across one of its layers. Whether and where the real crystal orders would depend on its anisotropy and on quantum fluctuations, which are left out.", "The remaining notes are on the crystal's structure and ground state.", "The crystal's relaxation moved far from the starting structure.", "The crystal's relaxation began in space group P2_1/c with 28 atoms in the primitive cell, and ended within 0.03 Å of the higher symmetry of space group Pnma.", "Another structure of this formula, one from the Materials Project in space group I4/mmm, lies 62 meV per atom below the crystal."]}, "run_times": {"this_property": ["r²SCAN+U single point, 21 runs (spin-polarised): from 12 s to 57 s (both of those: 56 atoms, 12 k-points) on 16 vCPUs, summing to 9.5 min.", "UppASD, classical Heisenberg Monte Carlo temperature scan with the model's ground state and spin waves (4 spins and 48 couplings per cell, supercells of some thousands of spins): 30 s on 16 vCPUs (AMD EPYC).", "Together these used 2.7 vCPU-hours."]}}